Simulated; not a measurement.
{"formula": "Au3Cd", "space_group": "Pm-3m", "property": "relaxed structure and formation energy", "method": {"name": "r²SCAN", "program": "dft", "known_error": "On alloys and other crystals with few anions or none in our tests, it missed measured formation enthalpies by 0.05 eV per atom and volumes by 1.5% on average. Its competing phases and elements may have used one too. Put on one zero, their energies agreed within 0.13 meV per atom in nine of ten, but about one magnetic run in fifty ended in another state."}, "notes": ["A learned potential took the relaxation's first steps, and DFT finished it. No distortion of lower symmetry was looked for, except any that an order of spins or orbitals brings, so the crystal may be unstable against one.", "The values with spin–orbit coupling rest on a further run, with no atom moved. All the others leave it out.", "The hull is built from a list of measured and predicted phases of these elements, in the same method. Most of those were relaxed by a learned potential and then loosely by DFT, which in a few left the potential's cell as it was.", "In our tests the cohesive energies of 22 transition metals missed by 0.4 eV per atom on average, and a compound carries its elements' errors in proportion.", "The states at the Fermi level are averaged over about 0.1 eV.", "The formation energy is relative to fcc Au and hcp Cd."], "values": {"formation_energy_eV_per_atom": -0.152, "energy_above_hull_meV_per_atom": 0, "cohesive_energy_eV_per_atom": 2.99, "band_gap_eV": 0.0, "states_at_fermi_level_per_eV_per_atom": 0.29, "unenhanced_sommerfeld_coefficient_mJ_per_K2_per_mol_of_atoms": 0.68, "density_g_per_cm3": 16.2, "volume_Å3_per_atom": 18.02, "magnetic_order": "none", "formation_energy_with_spin_orbit_eV_per_atom": -0.15, "band_gap_with_spin_orbit_eV": 0.0, "states_at_fermi_level_with_spin_orbit_per_eV_per_atom": 0.3, "dimensions_of_bonding": 3, "is_polar": false, "nearest_neighbours_Å": {"Au–Au": 2.94, "Au–Cd": 2.94}, "neighbours": {"Au": "8 Au at 2.94 Å and 4 Cd at 2.94 Å [cuboctahedron]", "Cd": "12 Au at 2.94 Å [cuboctahedron]"}, "lowest_mixture_of_other_formulas": [{"formula": "Au8Cd3", "space_group": "C2/m", "share_of_atoms": 0.688, "formation_energy_eV_per_atom": -0.158, "structure_is_from": "Alexandria"}, {"formula": "Au4Cd", "space_group": "I4/m", "share_of_atoms": 0.312, "formation_energy_eV_per_atom": -0.124, "structure_is_from": "Alexandria"}], "energy_above_that_mixture_meV_per_atom": -5}, "measured": ["Measured on CdAu3 (P4/mmm): volume 17.46 Å³/atom (diffraction)."], "structure": {"cell": {"a": 4.162}, "sites": [["Au", "3c", 0, 0.5, 0.5], ["Cd", "1a", 0, 0, 0]], "relaxed_in": "r²SCAN", "before_relaxation": {"source": "a calculated one from the Materials Project", "space_group": "Pm-3m", "cell": {"a": 4.167}, "sites": [["Au", "3c", 0, 0.5, 0.5], ["Cd", "1a", 0, 0, 0]]}}, "notes_on_the_results": {"notes": ["Another structure of this formula, one from the Materials Project in space group P6_3/mmc, lies 3 meV per atom below the crystal, which counts as a tie, and has nearly the same volume.", "The relaxed crystal is itself among the listed phases, one from the Materials Project, and the Materials Project or the COD lists a sample in its space group.", "No lower state came from starting with parallel spins."]}, "run_times": {"relaxation_and_ground_state": ["r²SCAN single point, 4 runs (4 atoms): from 5 s (500 k-points, light settings) to 6 s (500 k-points, spin-polarised, light settings) on 4 vCPUs (AMD EPYC), summing to 23 s.", "r²SCAN relaxation, 2 runs (4 atoms): 7 s (500 k-points, 5 steps) and 11 s (2,916 k-points, 4 steps) on 4 vCPUs (AMD EPYC).", "r²SCAN single point with band energies (4 atoms, 686 k-points, bands at 118 k-points): 7 s on 4 vCPUs (AMD EPYC).", "r²SCAN single point with density of states (4 atoms, 2,048 k-points): 9 s on 4 vCPUs (AMD EPYC).", "r²SCAN+SOC single point with density of states (4 atoms, 2,048 k-points): 11 s on 16 vCPUs (AMD EPYC).", "Together these used 6.7 vCPU-minutes."]}}